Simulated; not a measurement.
{"formula": "YFePd6", "space_group": "P4/mmm", "property": "plasma frequency and Fermi velocity", "method": {"name": "r²SCAN", "program": "The DFT code and BoltzTraP2 26.3.1", "known_error": "In our tests on 28 metals, its plasma frequencies missed the measured ones by 13% in the median and were mostly too high, most of all in the magnets Fe and FeSn, at 1.7 and 2.6 times the measured."}, "notes": ["BoltzTraP2 interpolated the bands from 400 irreducible k-points. The sums over the Fermi surface are at 300 K, without spin–orbit coupling. The plasma frequency is Drude's, unscreened. All electrons are taken to have one mean free path λ, which isn't calculated. Correlations that make electrons heavier are left out.", "These are the figures of the magnetic order that is given, and can change much with that order.", "The remaining notes are on the crystal's structure and ground state.", "r²SCAN puts the magnetic metals Cr, Fe and Co too low in energy beside many of their compounds, so one that has been made can seem unstable, most of all where that element is among its competing phases.", "r²SCAN can give a metal moments that are too large, or that the real one lacks, and can choose the wrong order."], "structure": {"cell": {"a": 4.002, "c": 7.897}, "sites": [["Y", "1a", 0, 0, 0], ["Fe", "1b", 0, 0, 0.5], ["Pd", "1c", 0.5, 0.5, 0], ["Pd", "1d", 0.5, 0.5, 0.5], ["Pd", "4i", 0, 0.5, 0.2687]], "relaxed_in": "r²SCAN", "starting_structure": "a calculated one from the Alexandria database"}, "values": {"plasma_frequency_eV": 3.77, "rms_fermi_velocity_1e5_m_per_s": 3.91, "resistivity_times_mean_free_path_1e-16_ohm_m2": 16.4, "lowest_plasma_frequency_eV": 3.54, "highest_plasma_frequency_eV": 3.88, "resistivity_times_mean_free_path_along_best_axis_1e-16_ohm_m2": 15.6, "resistivity_times_mean_free_path_along_worst_axis_1e-16_ohm_m2": 18.1, "spin_polarisation_of_current_percent": 28}, "ground_state": {"method": "r²SCAN", "program": "dft", "energy_above_hull_meV_per_atom": 31, "magnetic_order": "ferromagnetic"}, "notes_on_the_results": {"notes": ["The plasma frequency is 3.88 eV in the ab plane and 3.54 along c, with a root mean square of 3.77.", "The resistivity times λ is 15.6 × 10⁻¹⁶ Ω m² in the ab plane and 18.1 along c, with a harmonic mean of 16.4.", "The mean plasma frequency is 3.01 eV for the majority spin and 2.26 eV for the minority spin, which add in squares. In these sums the two spins have 0.19 and 0.37 states per eV and atom, with root-mean-square velocities of 5.35 and 2.89 × 10⁵ m/s. With one relaxation time, the current's spin polarisation is 28%, in favour of the majority spin."]}, "run_times": {"this_property": ["r²SCAN single point with band energies, 5 runs (8 atoms, 784 k-points, spin-polarised): from 14 s (bands at 72 k-points) to 34 s (bands at 320 k-points) on 16 vCPUs (AMD EPYC), summing to 2.0 min.", "BoltzTraP2, band interpolation and Boltzmann transport, 3 runs (8 atoms, 13 bands): from 9 s (72 irreducible k-points) to 13 s (400 irreducible k-points) on 4 vCPUs (Intel Xeon), summing to 33 s.", "Together these used 34 vCPU-minutes."]}}